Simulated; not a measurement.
{"formula": "IrCuIn4", "space_group": "P4/mmm", "property": "Mössbauer parameters", "of": {"nucleus": "193Ir"}, "method": {"name": "r²SCAN", "program": "dft", "known_error": "These runs use's own PAW data, which differ from the ground state's."}, "notes": ["Spin–orbit coupling is left out, which can move the gradients at and beside Ir and In. In our tests it moved some heavy elements' by next to nothing, and Bi's in Bi₂Se₃ by over half."], "structure": {"cell": {"a": 4.475, "c": 6.326}, "sites": [["Ir", "1a", 0, 0, 0], ["Cu", "1d", 0.5, 0.5, 0.5], ["In", "4i", 0, 0.5, 0.2511]], "relaxed_in": "r²SCAN", "starting_structure": "a calculated one from the Open Quantum Materials Database"}, "values": {"sites": {"Ir": {"isomer_shift_mm_per_s": -0.04, "quadrupole_splitting_mm_per_s": -0.2, "Vzz_1e21_V_per_m2": -1.33, "asymmetry": 0, "Vzz_axis": "along c"}}}, "ground_state": {"method": "r²SCAN", "program": "dft", "energy_above_hull_meV_per_atom": 19, "magnetic_order": "none"}, "notes_on_the_results": {"notes": ["The parameters are for atoms at rest. Velocities are for the γ ray of 73 keV. The splitting has the sign of eQVzz, for the ground level's tabulated quadrupole moment Q of +751 mb (Stone, IAEA, INDC(NDS)-0833, 2021).", "At Ir, a coarser mesh of k-points changes the quadrupole splitting by 0.03 mm/s.", "By Löwdin's projections in the DFT code, Ir's d orbitals hold 8.31 electrons, and dxy + dx²−y² − (dxz + dyz)/2 − dz² is +0.05, with z along the axis of Vzz. These counts move charge from anions to cations, so they compare only between sites with like neighbours, and to about 0.03 electron. A positive imbalance makes Vzz more positive, but uneven p orbitals, which aren't counted, often outweigh it.", "The isomer shift is against Ir metal, from the density at the nucleus by a straight line that is fitted to the measured shifts of 7 sites. So few sites make the known error itself unsure, and five of them are complex ions, which we calculated in salts of our own choice."]}, "run_times": {"this_property": ["r²SCAN single point with electric field gradients (6 atoms, 2,916 k-points): 17 s on 4 vCPUs (Intel Xeon).", "r²SCAN single point with electric field gradients on a coarser k-mesh as a check (6 atoms, 1,372 k-points): 37 s on 4 vCPUs (Intel Xeon).", "r²SCAN single point (6 atoms, 720 k-points): 15 s on 4 vCPUs (AMD EPYC).", "Together these used 4.6 vCPU-minutes."]}}